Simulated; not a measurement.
{"reaction": "[Ca(H₂O)₈]²⁺ + F⁻ ⇌ [CaF(H₂O)₇]⁺ + H₂O", "what": "Binding of F⁻, to give Ca(II) with 1 × fluoride, at a net charge of +1", "ligand": {"name": "fluoride", "as_a_neutral_molecule": "HF", "SMILES_without_its_movable_protons,_and_with_its_donors_numbered": "[F-:1]"}, "about": "An equilibrium in water at 25 °C and infinite dilution, of the sort that decides what wet etches, cleans and polishes dissolve and keep in solution. A complex here has one central atom, and is given in its lowest form found, with whatever number of bound waters that has. Ions and ligands are crossed to fill series, so many of these species would really precipitate, polymerise or react further, or form too slowly to be seen, and none of that is considered.", "series": ["Binding of F⁻, to give M(II) with 1 × fluoride, at a net charge of +1", "Binding of L, with a charge of −1, to give Ca(II) with 1 × L, at a net charge of +1", "Binding of F⁻, to give Ca(II) with n × fluoride, at a net charge of +2 − n"], "method": {"solvent": "There are two models of the water, both inside a continuum. The fuller one gives each solute 12 explicit outer waters, beyond any that are bound to its centre. The other has no outer waters. The continuum has no hydrogen bonds, and hydrates small or highly charged ions too weakly, so without outer waters a reaction that neutralises charge is often too favourable by many powers of ten.", "structures": "The learned potential OrbMol-v2, with a cheap continuum and corrections from DFT, searched the number of bound waters, the donors, the protons' places, the shape and the conformation. The lowest forms were then relaxed in B3LYP-D4 by PySCF, in C-PCM water with SMD's radii, with def2-SVP on H to F, def2-TZVP on heavier atoms (less the main groups' f functions), and diffuse functions on N, chalcogens and halogens. They were ranked by their free energy in ωB97M-V, the main method, less 8 kJ/mol for each bound water, which is our estimate of its gain from outer waters. The lowest was given outer waters, as were any close second and any likely form with one or two more bound waters, which may last only among outer ones. The lowest of those was then taken, by that method and the potential's vibrations, or by DFT's own where those were in doubt. It's used in every method. The model with no outer waters uses the form from which that cluster was begun, which needn't be its own lowest. Except under its clusters, a species is described below as it is with no outer waters.", "outer_waters": "The learned potential searched about 250 arrangements of the outer waters on that form, and B3LYP-D4 relaxed the whole of the likeliest cluster in which the solute keeps its protons and ligands. Its vibrations are from one-sided differences of DFT's forces, less the potential's estimate of their anharmonic error. A solute X has the chemical potential of X(H₂O)₁₂, less that of (H₂O)₁₂ at a twelfth of the liquid's concentration. One minimum so stands for the liquid's many arrangements. Bound waters may come off as it relaxes, which leaves more than 12 outer ones, and those further ones are subtracted at water's own chemical potential. The solute's conformation isn't searched again among the waters, so it may keep an inner hydrogen bond that they would really open. A free ligand, or an ion with only water's ligands, usually has the mean of two or three independent searches. Any CCSD(T) value with outer waters is ωB97M-V's, plus what CCSD(T) changes in the reaction without them, in which each proton is for this counted as H₃O⁺ less H₂O. There is none if a species has another form among the waters.", "free_energies": "All methods share the terms for nuclear motion: a rigid rotor with B3LYP-D4's unscaled harmonic vibrations, from differences of its forces, with Grimme's free-rotor entropy for modes under about 100 cm⁻¹. Small imaginary wavenumbers, which waters' nearly free turns often give, count as real. The terms include the spin's multiplicity and the symmetry number, which for a complex and its clusters is that of its donors on the nearest ideal polyhedron, halved if it's chiral and its ligand isn't. A linear complex has the whole molecule's, if that is larger. Other forms, conformers and orbital degeneracy aren't counted. Solutes are at 1 mol/L, and water is the pure liquid.", "energies": "Final energies are single points by PySCF, in the def2-TZVPD basis with density fitting, in SMD's continuum of water at 25 °C, with SMD18's radii for Br and I and at least 2 Å for each metal. Elements past Kr have def2's scalar-relativistic core potentials, and there is no other relativity, no spin–orbit coupling and no counterpoise correction. The second continuum is C-PCM, with 1.2 times the van der Waals radii (1.32 Å for H, and at least 2.4 Å for metals) and no surface tensions. The values in a vacuum are on the same structures. There most ions with two or more negative charges don't bind their last electrons, which only the basis holds in.", "water": "With outer waters, a water molecule's chemical potential is the step from (H₂O)₁₂ to (H₂O)₁₃, by the means of about 16 searches of each. Without them, it's that of one molecule in the continuum, at 55.34 mol/L.", "properties": "Charges, spins and Wiberg's bond orders are of ωB97M-V's orbitals in SMD, in intrinsic atomic orbitals that are built on the free atoms' Hartree–Fock orbitals. The frontier levels are that calculation's too, where the lowest empty one is often a diffuse state, and the dipole is about the centre of mass.", "tests": "Of 464 species that were searched again with twice the starts, 13 came out over 14 kJ/mol lower with outer waters, which is 2.5 powers of ten in a constant, and 13 as much higher. The largest fall was 25 kJ/mol. Of 925 searches of outer waters on ions that had several, 1 ended over 25 kJ/mol above their middle one, or the lower of two. Such a stray is left out, but wouldn't be noticed in a complex with a ligand, which nearly always has only one. In 189 reactions with no outer waters, ωB97M-V/def2-QZVPPD was 2.9 kJ/mol from the main method on average (4.2% of their free energies' mean size). In 189 reactions with no outer waters, ωB97M-V by Psi4 was 0.9 kJ/mol from the main method on average (1.3% of their free energies' mean size).", "runs": "The runs below include those on rival forms, whose warnings needn't apply to the forms that are used."}, "results": [{"model": "with 12 outer waters", "equation": "[Ca(H₂O)₈]²⁺ + F⁻ ⇌ [CaF(H₂O)₇]⁺ + H₂O", "known_error": "Against 553 binding constants that were measured, or follow from measured constants, ωB97M-V's values with 12 outer waters were 2.5 powers of ten off on average (50% of their mean size), with a mean error of +1.8. The other methods' average misses were: PBE0-D3(BJ) 3.3, r²SCAN-D4 2.9, CCSD(T) 2.5 (on 131). Between like-charged cases that differ only in the ion or the ligand, the 2741 changes were off by 67% of their measured mean size, and 92% of the 1754 of a power of ten or more had the right sign. Within one oxidation state, the 2708 changes were off by 67% of their measured mean size, and 92% of the 1736 of a power of ten or more had the right sign. The check of ωB97M-V, whose marks were 2 powers of ten, 50% and 85%, was missed. For the 270 with a ligand that we class, like this one, as binding by one donor, the mean error was +0.3, with a standard deviation of 1.9. For the 137 with this case's charges, the mean error was +1.3, with a standard deviation of 2.0. For the 14 with this ion, the mean error was +2.7, with a standard deviation of 3.2. For the 44 with this ligand, the mean error was +0.1, with a standard deviation of 1.5.", "scatter": "Independent searches of one solute's outer waters scatter by about 6 kJ/mol, which here is a standard deviation of about 1.4 in the value.", "log₁₀ K of binding": {"ωB97M-V": 3.2, "PBE0-D3(BJ)": 3.2, "r²SCAN-D4": 3.7}, "agreement": "The 3 methods agree in sign, and span 0.5, or 16% of ωB97M-V's value. They share the structures and the model of the water, whose errors aren't in that spread."}, {"model": "with no outer waters", "equation": "[Ca(H₂O)₉]²⁺ + F⁻ ⇌ [CaF(H₂O)₇]⁺ + 2 H₂O", "known_error": "Against 553 binding constants that were measured, or follow from measured constants, ωB97M-V's values with no outer waters were 9.3 powers of ten off on average (185% of their mean size), with a mean error of +9.3. The other methods' average misses were: PBE0-D3(BJ) 10.0, r²SCAN-D4 10.1, LC-ωPBE-D3(BJ) 10.4, CCSD(T) 9.1 (on 188). Between like-charged cases that differ only in the ion or the ligand, the 2741 changes were off by 121% of their measured mean size, and 93% of the 1754 of a power of ten or more had the right sign. Within one oxidation state, the 2708 changes were off by 120% of their measured mean size, and 93% of the 1736 of a power of ten or more had the right sign. The check of ωB97M-V, whose marks were 2 powers of ten, 50% and 85%, was missed. For the 270 with a ligand that we class, like this one, as binding by one donor, the mean error was +6.9, with a standard deviation of 5.1. For the 137 with this case's charges, the mean error was +7.7, with a standard deviation of 4.2. For the 14 with this ion, the mean error was +9.7, with a standard deviation of 5.2. For the 44 with this ligand, the mean error was +14.4, with a standard deviation of 3.7.", "log₁₀ K of binding": {"ωB97M-V": 14.9, "PBE0-D3(BJ)": 15.8, "r²SCAN-D4": 16.5, "LC-ωPBE-D3(BJ)": 15.1}, "agreement": "The 4 methods agree in sign, and span 1.6, or 11% of ωB97M-V's value. They share the structures and the model of the water, whose errors aren't in that spread.", "in_another_continuum": {"ωB97M-V in C-PCM": 14.9}}], "free_energy's_parts_kJ_per_mol": {"ωB97M-V energy in a vacuum": -853.8, "ωB97M-V SMD solvation": 801.1, "B3LYP-D4 nuclear motion, with spin and symmetry": -32.2, "total with no outer waters": -84.9, "ωB97M-V change to the model with outer waters": 66.8, "total with 12 outer waters": -18.1}, "species": [{"species": "[Ca(H₂O)₉]²⁺", "spin": "singlet", "coordination_number": 9, "shape": "tricapped trigonal prismatic", "bonds_to_the_centre": [{"donor": "H₂O", "B3LYP-D4_lengths_Å": [2.472, 2.479, 2.487, 2.487, 2.497, 2.512, 2.567, 2.656, 2.677], "ωB97M-V_bond_orders": [0.06, 0.06, 0.05, 0.06, 0.05, 0.05, 0.04, 0.04, 0.04]}], "ωB97M-V_charges_e": {"Ca": 1.75, "H₂O, on average": 0.03}, "most_positive_proton": {"on": "O", "ωB97M-V_charge_e": 0.421, "B3LYP-D4_bond_length_Å": 0.97}, "ωB97M-V_levels_eV": {"highest filled": -11.918, "lowest empty": 0.294}, "ωB97M-V_dipole_D": 3.21, "ωB97M-V_SMD_solvation_energy_kJ_per_mol": -825.2, "B3LYP-D4_zero_point_energy_kJ_per_mol": 558.8, "symmetry_number": 6, "searched": {"relaxations by the learned potential": 264, "constitutions ranked by DFT": 12, "forms that DFT began to relax": 6}, "other_forms": [{"form": "[Ca(H₂O)₈]²⁺", "spin": "singlet", "shape": "square antiprismatic", "donors": {"H₂O": 8}, "free_energy_above_it_with_no_outer_waters_kJ_per_mol": {"ωB97M-V": -18.5, "PBE0-D3(BJ)": -20.8, "r²SCAN-D4": -16.7, "LC-ωPBE-D3(BJ)": -23.5}}, {"form": "[Ca(H₂O)₇]²⁺", "spin": "singlet", "shape": "pentagonal bipyramidal", "donors": {"H₂O": 7}, "free_energy_above_it_with_no_outer_waters_kJ_per_mol": {"ωB97M-V": -15.8, "PBE0-D3(BJ)": -21.1, "r²SCAN-D4": -13.0, "LC-ωPBE-D3(BJ)": -25.9}}], "forms_compared_with_outer_waters": {"about": "Each is from its own search, and as DFT left it. Their free energies are by ωB97M-V and the learned potential's vibrations, and are unsure by about 10 kJ/mol. ", "forms": [{"form": "[Ca(H₂O)₈]²⁺", "spin": "singlet", "shape": "dodecahedral", "donors": {"H₂O": 8}, "free_energy_kJ_per_mol": 0}, {"form": "[Ca(H₂O)₈]²⁺", "spin": "singlet", "shape": "square antiprismatic", "donors": {"H₂O": 8}}]}, "its_clusters_with_outer_waters": [{"its_form_in_this_cluster": {"form": "[Ca(H₂O)₈]²⁺", "spin": "singlet", "shape": "dodecahedral", "donors": {"H₂O": 8}}, "hydrogen_bonds_given_to_the_outer_waters": 13, "hydrogen_bonds_taken_from_them": 6, "ωB97M-V_charge_on_them_e": 0.41, "B3LYP-D4_bonds_to_the_centre_Å": {"H₂O": [2.457, 2.47, 2.472, 2.488, 2.489, 2.501, 2.555, 2.726]}, "ωB97M-V_chemical_potential_less_that_with_no_outer_waters_kJ_per_mol": 3.6}, {"its_form_in_this_cluster": {"form": "[Ca(H₂O)₈]²⁺", "spin": "singlet", "shape": "square antiprismatic", "donors": {"H₂O": 8}}, "hydrogen_bonds_given_to_the_outer_waters": 13, "hydrogen_bonds_taken_from_them": 5, "ωB97M-V_charge_on_them_e": 0.48, "B3LYP-D4_bonds_to_the_centre_Å": {"H₂O": [2.448, 2.454, 2.456, 2.528, 2.542, 2.543, 2.567, 2.571]}, "ωB97M-V_chemical_potential_less_that_with_no_outer_waters_kJ_per_mol": 7.1}]}, {"species": "F⁻", "spin": "singlet", "ωB97M-V_most_negative_donor's_charge_e": -1.0, "ωB97M-V_levels_eV": {"highest filled": -10.196, "lowest empty": 3.901}, "ωB97M-V_dipole_D": 0.0, "ωB97M-V_SMD_solvation_energy_kJ_per_mol": -358.7, "B3LYP-D4_zero_point_energy_kJ_per_mol": 0.0, "symmetry_number": 1, "its_clusters_with_outer_waters": [{"hydrogen_bonds_given_to_the_outer_waters": 0, "hydrogen_bonds_taken_from_them": 5, "ωB97M-V_charge_on_them_e": -0.36, "ωB97M-V_chemical_potential_less_that_with_no_outer_waters_kJ_per_mol": -73.5}, {"hydrogen_bonds_given_to_the_outer_waters": 0, "hydrogen_bonds_taken_from_them": 4, "ωB97M-V_charge_on_them_e": -0.35, "ωB97M-V_chemical_potential_less_that_with_no_outer_waters_kJ_per_mol": -68.4}, {"hydrogen_bonds_given_to_the_outer_waters": 0, "hydrogen_bonds_taken_from_them": 4, "ωB97M-V_charge_on_them_e": -0.33, "ωB97M-V_chemical_potential_less_that_with_no_outer_waters_kJ_per_mol": -70.5}]}, {"species": "[CaF(H₂O)₇]⁺", "spin": "singlet", "coordination_number": 8, "shape": "dodecahedral", "bonds_to_the_centre": [{"donor": "F", "B3LYP-D4_lengths_Å": [2.408], "ωB97M-V_bond_orders": [0.04]}, {"donor": "H₂O", "B3LYP-D4_lengths_Å": [2.402, 2.439, 2.447, 2.476, 2.48, 2.54, 2.56], "ωB97M-V_bond_orders": [0.06, 0.06, 0.06, 0.05, 0.05, 0.05, 0.04]}], "ωB97M-V_charges_e": {"Ca": 1.77, "F": -0.8, "H₂O, on average": 0.0}, "most_positive_proton": {"on": "O", "ωB97M-V_charge_e": 0.429, "B3LYP-D4_bond_length_Å": 0.969}, "ωB97M-V_levels_eV": {"highest filled": -11.602, "lowest empty": 0.392}, "ωB97M-V_dipole_D": 9.67, "ωB97M-V_SMD_solvation_energy_kJ_per_mol": -321.2, "B3LYP-D4_zero_point_energy_kJ_per_mol": 438.2, "symmetry_number": 1, "searched": {"relaxations by the learned potential": 264, "constitutions ranked by DFT": 17, "forms that DFT began to relax": 6}, "other_forms": [{"form": "[CaF(H₂O)₆]⁺", "spin": "singlet", "shape": "pentagonal bipyramidal", "donors": {"F": 1, "H₂O": 6}, "free_energy_above_it_with_no_outer_waters_kJ_per_mol": {"ωB97M-V": -2.3, "PBE0-D3(BJ)": -4.3, "r²SCAN-D4": 1.5, "LC-ωPBE-D3(BJ)": -7.6}}, {"form": "[CaF(H₂O)₅]⁺", "spin": "singlet", "shape": "octahedral", "donors": {"F": 1, "H₂O": 5}, "free_energy_above_it_with_no_outer_waters_kJ_per_mol": {"ωB97M-V": -3.5, "PBE0-D3(BJ)": -7.8, "r²SCAN-D4": 5.5, "LC-ωPBE-D3(BJ)": -14.2}}], "B3LYP-D4_harmonic_wavenumbers_cm⁻¹": "40i 9i 14 38 54 67 71 84 86 94 103 110 116 124 125 142 152 163 169 176 189 195 202 221 228 259 269 274 299 304 326 342 350 374 382 384 386 405 429 616 674 787 1557 1561 1567 1573 1574 1578 1584 3480 3487 3522 3768 3772 3772 3773 3818 3820 3822 3844 3851 3854 3854", "B3LYP-D4_atoms_Å": "Ca 0.000 0.000 0.000; F 0.281 -0.401 2.357; O -0.361 1.871 -1.461; O 0.301 -2.369 0.671; O -2.334 -0.358 0.612; O 2.224 0.688 1.018; O -0.677 1.901 1.576; O 1.773 -0.459 -1.623; O -1.041 -1.113 -1.952; H 0.404 -1.987 1.574; H -1.372 -2.019 -1.857; H -3.005 -0.627 -0.034; H 2.701 -0.536 -1.355; H -0.375 1.249 2.249; H 1.795 0.375 1.847; H -0.627 2.762 -1.187; H 1.122 -2.850 0.490; H -0.040 1.961 -2.372; H -2.796 0.217 1.241; H 2.437 1.621 1.171; H -1.720 -0.652 -2.467; H 1.648 -1.117 -2.324; H -0.084 2.661 1.672", "forms_compared_with_outer_waters": {"about": "Each is from its own search, and as DFT left it. Their free energies are by ωB97M-V and the learned potential's vibrations, and are unsure by about 10 kJ/mol. ", "forms": [{"form": "[CaF(H₂O)₇]⁺", "spin": "singlet", "shape": "square antiprismatic", "donors": {"F": 1, "H₂O": 7}, "free_energy_kJ_per_mol": 0}, {"form": "[CaF(H₂O)₆]⁺", "spin": "singlet", "shape": "capped trigonal prismatic", "donors": {"F": 1, "H₂O": 6}, "free_energy_kJ_per_mol": 0}]}, "its_clusters_with_outer_waters": [{"hydrogen_bonds_given_to_the_outer_waters": 14, "hydrogen_bonds_taken_from_them": 8, "ωB97M-V_charge_on_them_e": 0.18, "B3LYP-D4_bonds_to_the_centre_Å": {"F": [2.392], "H₂O": [2.41, 2.441, 2.495, 2.538, 2.568, 2.592, 2.628]}, "ωB97M-V_chemical_potential_less_that_with_no_outer_waters_kJ_per_mol": -16.8}], "the_first_cluster's_B3LYP-D4_atoms_Å": "Ca 0.000 0.000 0.000; F -0.061 -0.613 2.311; O -0.090 2.040 -1.598; O 0.502 -2.443 -0.092; O -2.291 -0.744 0.399; O 1.933 0.980 1.055; O -1.258 1.923 1.079; O 2.078 -0.074 -1.607; O -0.950 -0.740 -2.268; H 0.479 -2.853 0.805; H -1.100 -1.710 -2.287; H -2.921 -1.271 -0.142; H 2.712 0.647 -1.407; H -1.710 1.589 1.883; H 1.940 1.202 2.008; H -1.020 2.351 -1.636; H 1.393 -2.648 -0.467; H 0.141 1.768 -2.508; H -2.724 -0.558 1.247; H 2.668 1.454 0.616; H -1.840 -0.346 -2.438; H 1.784 0.102 -2.527; H -0.706 2.696 1.360; O 0.385 4.015 1.705; H 0.856 4.124 0.844; H -0.070 4.858 1.852; O -3.870 -2.166 -1.367; H -3.841 -1.371 -1.939; H -3.090 -2.698 -1.629; O 1.601 3.980 -0.777; H 1.552 4.762 -1.348; H 0.950 3.328 -1.150; O 0.324 -3.160 2.550; H -0.510 -3.600 2.769; H 0.128 -2.184 2.588; O -3.457 0.353 -2.606; H -3.326 1.164 -2.056; H -3.681 0.669 -3.495; O -1.377 -3.438 -1.790; H -0.673 -3.238 -1.122; H -1.031 -4.152 -2.346; O -2.780 2.518 -1.069; H -2.376 2.355 -0.177; H -3.242 3.367 -1.012; O 0.686 0.587 -3.897; H 0.688 0.471 -4.858; H 0.014 -0.039 -3.525; O 3.603 2.132 -0.797; H 4.527 2.422 -0.807; H 3.044 2.942 -0.868; O -2.364 0.327 3.072; H -1.479 -0.107 2.953; H -2.481 0.454 4.024; O 1.365 1.031 3.775; H 0.801 1.786 4.002; H 0.762 0.388 3.321; O 2.984 -2.606 -1.239; H 2.779 -1.667 -1.477; H 3.018 -3.082 -2.082"}], "run_times": ["a search by a learned potential (OrbMol-v2, with a cheap continuum), with single points by B3LYP-D4 in C-PCM water in PySCF, 3 runs (3 to 28 atoms): 18 to 264 s each on 8 vCPUs (AMD EPYC, Intel Xeon).", "relaxation of the likeliest forms by B3LYP-D4 in C-PCM water, in PySCF, 3 runs (22 to 28 atoms): 233 to 1,302 s each on 8 vCPUs (AMD EPYC).", "a search by a learned potential (OrbMol-v2, with a cheap continuum), with single points and forces by B3LYP-D4 in C-PCM water in PySCF, 2 runs (26 to 28 atoms): 265 to 551 s each on 8 vCPUs (AMD EPYC).", "relaxation of the likeliest forms by B3LYP-D4 in C-PCM water, in PySCF (3 atoms): 17 s on 4 vCPUs (AMD EPYC).", "vibrations by B3LYP-D4 in C-PCM water, in PySCF (3 atoms): 5 s on 4 vCPUs (AMD EPYC).", "def2-TZVPD single points in PySCF, in four functionals in SMD water, and in ωB97M-V also in C-PCM and a vacuum, 11 runs (1 to 28 atoms): 8 to 1,006 s each on 4 vCPUs (AMD EPYC, Intel Xeon).", "vibrations by B3LYP-D4 in C-PCM water, in PySCF, 7 runs (17 to 28 atoms): 156 to 791 s each on 16 vCPUs (AMD EPYC, Intel Xeon).", "a search of outer waters by a learned potential (OrbMol-v2, with a cheap continuum), 9 runs (37 to 64 atoms): 409 to 1,670 s each on 32 vCPUs (AMD EPYC, Intel Xeon).", "relaxation with outer waters by B3LYP-D4 in C-PCM water, in PySCF, 9 runs (37 to 64 atoms): 219 to 1,506 s each on 16 vCPUs (AMD EPYC, Intel Xeon).", "def2-TZVPD single points in PySCF, in three functionals in SMD water, 5 runs (59 to 64 atoms): 722 to 1,053 s each on 32 vCPUs (AMD EPYC).", "vibrations with outer waters by B3LYP-D4 in C-PCM water, in PySCF, 12 runs (37 to 64 atoms): 590 to 3,327 s each on 32 vCPUs (AMD EPYC, Intel Xeon).", "single point by B3LYP-D4 in C-PCM water, in PySCF (1 atoms): 10 s on 4 vCPUs (AMD EPYC).", "def2-TZVPD single points in PySCF, in three functionals in SMD water, 3 runs (37 atoms): 510 to 528 s each on 8 vCPUs (AMD EPYC).", "def2-TZVPD single points in PySCF, in three functionals in SMD water (56 atoms): 1,014 s on 16 vCPUs (AMD EPYC)."]}